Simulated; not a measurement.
{"formula": "Ca2MnIr4P3", "space_group": "P-4m2", "property": "Mössbauer parameters", "of": {"nucleus": "193Ir"}, "method": {"name": "r²SCAN", "program": "dft", "known_error": "These runs use the DFT code's usual PAW data, as the ground state did."}, "notes": ["The hyperfine field rests on the calculated magnetic order, leaves out its orbital and dipolar parts, which can be as large, and isn't given as a value. It has hardly been tested at this nucleus, and may be several times off.", "Spin–orbit coupling is left out, which can move the gradients at and beside Ir. In our tests it moved some heavy elements' by next to nothing, and Bi's in Bi₂Se₃ by over half.", "The gradients are those of the magnetic state, whose order, uneven filling of the orbitals or slight distortion can give a site a gradient or an asymmetry that the structure's symmetry forbids.", "The remaining notes are on the crystal's structure and ground state.", "r²SCAN can give a metal moments that are too large, or that the real one lacks, and can choose the wrong order."], "caution": "Some of these results are doubtful; see the notes after them.", "values": {"sites": {"Ir1": {"isomer_shift_mm_per_s": -0.74, "quadrupole_splitting_mm_per_s": 0.26, "Vzz_1e21_V_per_m2": 1.66, "asymmetry": 0, "Vzz_axis": "along c", "contact_hyperfine_field_T": null}, "Ir2": {"isomer_shift_mm_per_s": -0.78, "quadrupole_splitting_mm_per_s": 0.45, "Vzz_1e21_V_per_m2": 2.94, "asymmetry": 0, "Vzz_axis": "along c", "contact_hyperfine_field_T": null}, "Ir3": {"isomer_shift_mm_per_s": 1.1, "quadrupole_splitting_mm_per_s": 4.8, "Vzz_1e21_V_per_m2": 30.8, "asymmetry": 0.23, "Vzz_axis": "at right angles to c", "contact_hyperfine_field_T": null}}, "mean_isomer_shift_mm_per_s": 0.17}, "structure": {"cell": {"a": 4.061, "c": 9.846}, "sites": [["Ca", "2g", 0, 0.5, 0.2485], ["Mn", "1a", 0, 0, 0], ["Ir", "1c", 0.5, 0.5, 0.5], ["Ir", "1d", 0, 0, 0.5], ["Ir", "2g", 0, 0.5, 0.8651], ["P", "1b", 0.5, 0.5, 0], ["P", "2g", 0, 0.5, 0.6348]], "relaxed_in": "r²SCAN", "starting_structure": "a calculated one from the Alexandria database"}, "ground_state": {"method": "r²SCAN", "program": "dft", "energy_above_hull_meV_per_atom": 64, "magnetic_order": "antiferromagnetic"}, "notes_on_the_results": {"notes": ["The parameters are for atoms at rest. Velocities are for the γ ray of 73 keV. The splitting has the sign of eQVzz, for the ground level's tabulated quadrupole moment Q of +751 mb (Stone, IAEA, INDC(NDS)-0833, 2021). A site's number counts its element's sites in the structure's order.", "At Ir1, a coarser mesh of k-points changes the quadrupole splitting by 0.02 mm/s.", "At Ir1 the calculation gives a contact hyperfine field of zero.", "At Ir2 the calculation gives a contact hyperfine field of zero.", "At Ir3 the calculation gives a contact hyperfine field of zero.", "By Löwdin's projections in the DFT code, Ir1's d orbitals hold 8.11 electrons, and dxy + dx²−y² − (dxz + dyz)/2 − dz² is −0.27, with z along the axis of Vzz; Ir2's d orbitals hold 8.10 electrons, and dxy + dx²−y² − (dxz + dyz)/2 − dz² is −0.16, with z along the axis of Vzz; Ir3's d orbitals hold 8.18 electrons, and dxy + dx²−y² − (dxz + dyz)/2 − dz² is −0.09, with z along the axis of Vzz. These counts move charge from anions to cations, so they compare only between sites with like neighbours, and to about 0.03 electron. A positive imbalance makes Vzz more positive, but uneven p orbitals, which aren't counted, often outweigh it.", "The isomer shift is against Ir metal, from the density at the nucleus by a straight line that is fitted to the measured shifts of 7 sites. So few sites make the known error itself unsure, and five of them are complex ions, which we calculated in salts of our own choice."]}, "run_times": {"this_property": ["r²SCAN single point with electric field gradients (20 atoms, 576 k-points, spin-polarised): 2.1 min on 16 vCPUs (Intel Xeon).", "r²SCAN single point with electric field gradients on a coarser k-mesh as a check (20 atoms, 288 k-points, spin-polarised): 5.8 min on 4 vCPUs (Intel Xeon).", "r²SCAN single point (20 atoms, 288 k-points, spin-polarised): 86 s on 16 vCPUs (Intel Xeon).", "Together these used 80 vCPU-minutes."]}}